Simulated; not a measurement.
{"property": "how strain changes a hop's barrier", "host": "polar orthorhombic HfO2", "formula": "HfO2", "defect": "C on a site of O paired with a vacancy of O", "symbol": "C_O–v_O", "method": "Plane-wave PAW DFT, in a supercell of 144 sites with one k-point away from Γ, Gaussian smearing of 0.01 eV and no symmetry, at 0 K and without vibrations, dispersion or spin–orbit coupling. The starts are the lowest form and the highest saddle of the lowest path for long-range travel that a search with elastic bands had found in r²SCAN, without strain and with an older build. That path keeps the vacancy within 4.3 Å of the guest. r²SCAN relaxed the atoms to 0.005 eV/Å without strain, and to 0.01 at each strain of the series. The saddle, to twice those forces, came from a minimum-mode search that tested its curvature and order once but not its ends, and was mostly followed by relaxations across that mode and our own Newton steps along it. HSE06 and PBEsol each moved the atoms again, without strain. Each method has its own lattice and elastic constants, and its cutoff's middle is 570 eV in r²SCAN, 510 eV in HSE06 and 510 eV in PBEsol. Each relaxed cell was searched for lower electronic states. A strained one starts from the unstrained structure and magnetic order, so another form may come lower under strain. Dipoles come from the stress less the perfect supercell's, averaged over the defect's own symmetry. Charged formation energies have Kumagai and Oba's correction, with r²SCAN's static permittivity and its slope in the strain. Their dipoles take the band edge's own slope, in place of the program's estimated offset. A barrier is a plain difference of energies.", "known_error": "This kind missed its check against measurements. The main methods missed five measured migration volumes, all small, by 93% of their mean size on average. Only one was in a host with a gap, germanium, where r²SCAN has the right sign but over twice the size. No saddle's anisotropy was checked. A migration volume can depend on the supercell's size, mostly in oxides and Ge. In r²SCAN a larger supercell changed 13 of 77 migration volumes by over 10% and 0.5 Å³, with a median of 19% among those. Ten of them were among the 32 in oxides, and two among the five in Ge.", "definitions": "Strain and stress are positive in tension. The conventional cell's a lies along x and its b in the plane of x and y, and tensors are listed as xx, yy, zz, yz, xz and xy. The elastic dipole is minus the formation energy's slope in the strain, with the atoms' chemical potentials fixed. The relaxation volume is that energy's slope in the pressure, where 1 Å³ is 6.24 meV/GPa. It's the crystal's change of volume at a fixed number of sites. An atom's listed neighbours are only its nearest, and may leave out bonds that are over about a tenth longer. So these volumes and the series leave out the new site that a vacancy's atom may take elsewhere, which its formation volume and enthalpy would include. A charged defect's values depend on where its electrons go, and have the Fermi level tied to the valence band's top unless they name the conduction band. Where a strain splits either edge, dipoles and slopes take its mean. The barrier is the saddle's energy over the lowest form's, which needn't lie beside it, and leaves out the defect's formation. The migration dipole is the saddle's less the mean over the lowest form's orientations, and a positive migration volume means that pressure raises the barrier. Under biaxial strain the crystal is a film on the named plane with a free face, and under uniaxial stress a bar along the named direction with free sides, both by linear elasticity.", "notes": ["Another form lay within 0.15 eV of the lowest, and could fall below it under strain.", "Another path's top lay within 0.15 eV of this saddle, and could come lower under strain.", "This charge needn't be the stable one at a given Fermi level.", "The series changes the barrier by more than the margin at which the search met another saddle on this path. No such rival was strained, so at the larger strains this needn't be the barrier to travel.", "Without strain, one such path runs only along one line, or any equivalent one, and the search found none as low that spreads further.", "At a biaxial strain of -2% in r²SCAN, the saddle may have changed its form, as an atom moved 0.20 Å and its energy is 51 meV lower than the stresses account for.", "At a biaxial strain of -2% in r²SCAN, the search took the saddle to another electronic state, 0.05 eV lower.", "At a biaxial strain of +2% in r²SCAN, the saddle may have changed its form, as an atom moved 0.31 Å."], "host_crystal": {"space_group": "Pca2_1", "a_b_c_Å": {"r²SCAN": [5.246, 5.03, 5.059], "HSE06": [5.245, 5.034, 5.061], "PBEsol": [5.228, 5.018, 5.042]}, "volume_per_atom_Å3": {"r²SCAN": 11.12, "HSE06": 11.14, "PBEsol": 11.02}, "bulk_modulus_GPa": {"r²SCAN": 223, "HSE06": 222, "PBEsol": 222}, "elastic_constants_in_r²SCAN_GPa": {"C11": 391, "C12": 149, "C13": 112, "C22": 419, "C23": 134, "C33": 411, "C44": 98, "C55": 94, "C66": 138}, "band_gap_eV": {"r²SCAN": 4.94, "HSE06": 6.09, "PBEsol": 4.34}, "gap_under_pressure_meV_per_GPa": {"r²SCAN": 11.1, "HSE06": 8.8, "PBEsol": 11.4}}, "lowest_form": {"charge": -2, "net_spin_μB": 0, "structure_in_r²SCAN": {"point_group_within_0.1_Å": "1", "in_words": "One C has 4 Hf at 2.08 to 2.16 Å, and lies on a site of O, which in the perfect crystal has 4 neighbours at a mean 2.18 Å. A site of O, which in the perfect crystal has 4 neighbours at a mean 2.18 Å, is empty, with 4 Hf at 2.07 to 2.25 Å from its middle.", "nearest_atoms_Å": ["C -0.08 -0.01 -1.21", "Hf 1.43 -0.91 -0.06", "Hf -1.12 1.36 -0.04", "Hf -1.45 -0.91 -2.52", "Hf 1.14 1.37 2.44", "Hf 1.06 1.30 -2.49", "Hf -1.50 -0.97 2.47"]}, "Bader_charges_and_volumes_in_r²SCAN": "C -1.96 e and 14.5 Å³; the perfect host's Hf +2.74 e and 9.8 Å³; the perfect host's O -1.37 e and 11.8 Å³", "elastic_dipole_eV": {"r²SCAN": [4.9, 13.1, 7.2, -0.8, 0.4, 1.6], "HSE06": [4.8, 13.2, 7.4, -0.7, 0.3, 1.6], "PBEsol": [4.6, 12.1, 6.8, -0.7, 0.5, 1.5]}, "relaxation_volume_Å3": {"r²SCAN": 5.8, "HSE06": 5.8, "PBEsol": 5.6}, "relaxation_volume_with_the_Fermi_level_at_the_conduction_band_Å3": {"r²SCAN": 2.3, "HSE06": 3.0, "PBEsol": 1.9}}, "saddle": {"charge": -2, "net_spin_μB": 0, "structure_in_r²SCAN": {"point_group_within_0.1_Å": "1", "in_words": "One C lies between the sites, with 2 Hf at 2.02 to 2.03 Å and 1 Hf at 2.56 Å. A site of O, which in the perfect crystal has 4 neighbours at a mean 2.18 Å, is empty, with 4 Hf at 2.17 to 2.36 Å from its middle. A site of O, which in the perfect crystal has 4 neighbours at a mean 2.18 Å, is empty, with 1 Hf at 1.76 Å, 1 Hf at 2.05 Å, 1 Hf at 2.28 Å and 1 Hf at 2.47 Å from its middle. The host's other largest moves are Hf by 0.39 Å.", "nearest_atoms_Å": ["C 0.12 -0.16 -0.01", "Hf 1.29 -0.70 -2.21", "Hf -1.71 -1.01 0.11", "Hf 1.22 1.54 0.02", "Hf -1.05 1.48 -2.29", "Hf -1.24 1.49 2.51", "Hf 1.46 -0.92 2.43"]}, "Bader_charges_and_volumes_in_r²SCAN": "C -1.95 e and 17.2 Å³", "elastic_dipole_eV": {"r²SCAN": [12.9, 24.7, -0.4, -5.1, -0.6, 4.0], "HSE06": [13.3, 25.2, -0.9, -4.7, -0.8, 4.0], "PBEsol": [10.8, 22.0, -0.2, -5.3, -0.7, 4.2]}, "relaxation_volume_Å3": {"r²SCAN": 8.4, "HSE06": 8.5, "PBEsol": 7.4}, "relaxation_volume_with_the_Fermi_level_at_the_conduction_band_Å3": {"r²SCAN": 4.9, "HSE06": 5.7, "PBEsol": 3.7}}, "hop": {"largest_moves_between_its_ends": "C by (0.1, 0.0, -2.3) Å", "barrier_eV": {"r²SCAN": 3.04, "HSE06": 3.16, "PBEsol": 2.83}, "migration_dipole_eV": {"r²SCAN": [8.0, 11.6, -7.6, -5.1, -0.6, 4.0], "HSE06": [8.5, 12.1, -8.3, -4.7, -0.8, 4.0], "PBEsol": [6.2, 9.8, -7.1, -5.3, -0.7, 4.2]}, "migration_volume_Å3": {"r²SCAN": 2.6, "HSE06": 2.7, "PBEsol": 1.8}, "slopes_of_the_barrier": {"meV_per_%_of_biaxial_strain": {"(0 0 1)": {"r²SCAN": -241, "HSE06": -254, "PBEsol": -206}}, "meV_per_%_of_strain_under_uniaxial_stress": {"[1 0 0]": {"r²SCAN": -59, "HSE06": -64, "PBEsol": -44}}}, "classical_rates_with_an_assumed_prefactor_of_1e13_per_s": {"at_400_°C": {"log10_of_hops_per_s": {"r²SCAN": -9.8, "HSE06": -10.6, "PBEsol": -8.2}, "factor_at_1_GPa_of_pressure": {"r²SCAN": 0.76, "HSE06": 0.75, "PBEsol": 0.82}, "range_of_the_methods_in_decades": 2.5}}}, "agreement_of_the_methods": "Each of the defect's volumes and slopes has 3 methods. Of the 7 that aren't close to zero, they agree on every sign, and their range is a median 30% of the largest size.", "series_in_r²SCAN": {"hydrostatic_pressure": {"volume_change_%": [-1.5, 0.0, 1.5], "pressure_GPa": [3.49, 0.0, -3.19], "lowest_form": {"mean_distance_from_C_to_its_4_nearest_Hf_Å": [2.103, 2.112, 2.12], "mean_distance_from_an_empty_site_of_O_to_its_neighbours_Å": [2.14, 2.155, 2.171]}, "saddle": {"mean_distance_from_C_to_its_2_nearest_Hf_Å": [2.019, 2.023, 2.027], "mean_distance_from_an_empty_site_of_O_to_its_neighbours_Å": [2.179, 2.192, 2.205]}, "barrier_eV": [3.092, 3.041, 2.983]}, "biaxial_strain_on_(0 0 1)": {"strain_%": [-2.0, -1.0, 0.0, 1.0, 2.0], "stress_GPa": [-10.48, -5.03, 0.0, 4.53, 8.4], "volume_change_per_unit_strain": 1.4, "lowest_form": {"mean_distance_from_C_to_its_4_nearest_Hf_Å": [2.095, 2.103, 2.112, 2.12, 2.128], "mean_distance_from_an_empty_site_of_O_to_its_neighbours_Å": [2.125, 2.14, 2.155, 2.17, 2.185]}, "saddle": {"mean_distance_from_C_to_its_2_nearest_Hf_Å": [1.989, 2.004, 2.023, 2.04, 2.055], "mean_distance_from_an_empty_site_of_O_to_its_neighbours_Å": [2.167, 2.183, 2.192, 2.202, 2.219]}, "barrier_eV": [3.373, 3.266, 3.041, 2.784, 2.49]}, "uniaxial_stress_along_[1 0 0]": {"strain_%": [-1.0, 0.0, 1.0], "stress_GPa": [-3.38, 0.0, 3.15], "volume_change_per_unit_strain": 0.52, "lowest_form": {"mean_distance_from_C_to_its_4_nearest_Hf_Å": [2.108, 2.112, 2.116], "mean_distance_from_an_empty_site_of_O_to_its_neighbours_Å": [2.149, 2.155, 2.162]}, "saddle": {"mean_distance_from_C_to_its_2_nearest_Hf_Å": [2.018, 2.023, 2.029], "mean_distance_from_an_empty_site_of_O_to_its_neighbours_Å": [2.187, 2.192, 2.198]}, "barrier_eV": [3.092, 3.041, 2.974]}}, "run_times": ["r²SCAN relaxation and search for lower states of the perfect supercell, in the DFT code (144 atoms): 171 s on 16 vCPUs (AMD EPYC).", "r²SCAN relaxation and search for lower states, in the DFT code (143 atoms): 282 s on 16 vCPUs (AMD EPYC).", "r²SCAN relaxations and searches for lower states under strain of the perfect supercell, in the DFT code, 3 runs (144 atoms): 252 to 462 s each on 16 vCPUs (AMD EPYC).", "r²SCAN relaxations and searches for lower states under strain, in the DFT code (143 atoms): 3,454 s on 16 vCPUs (Intel Xeon).", "r²SCAN saddle search and search for lower states, in the DFT code (143 atoms): 1,150 s on 16 vCPUs (AMD EPYC).", "r²SCAN saddle searches and searches for lower states under strain, in the DFT code (143 atoms): 7,925 s on 16 vCPUs (Intel Xeon).", "HSE06 relaxation and search for lower states of the perfect supercell, in the DFT code (144 atoms): 43 s on one H200.", "HSE06 relaxation and search for lower states, in the DFT code (143 atoms): 40 s on one H200.", "HSE06 saddle search and search for lower states, in the DFT code (143 atoms): 58 s on one H200.", "PBEsol relaxation and search for lower states of the perfect supercell, in the DFT code (144 atoms): 105 s on 8 vCPUs (AMD EPYC).", "PBEsol relaxation and search for lower states, in the DFT code (143 atoms): 174 s on 8 vCPUs (AMD EPYC).", "PBEsol saddle search and search for lower states, in the DFT code (143 atoms): 467 s on 8 vCPUs (AMD EPYC)."]}